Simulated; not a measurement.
{"formula": "Hf3Mn2Si3", "space_group": "Cmcm", "property": "relaxed structure and formation energy", "method": {"name": "r²SCAN", "program": "dft", "known_error": "On magnetic metals in our tests, it missed measured formation enthalpies by 0.08 eV per atom and volumes by 2% on average. Its competing phases and elements may have used any of our builds. Put on one zero, their energies agreed within 0.13 meV per atom in nine of ten, but about one magnetic run in fifty ended in another state."}, "notes": ["A learned potential took the relaxation's first steps, and DFT finished it. No distortion of lower symmetry was looked for, except any that an order of spins or orbitals brings, so the crystal may be unstable against one.", "The values with spin–orbit coupling rest on a further run, with no atom moved and the spins started along c. All the others leave it out.", "The hull is built from a list of measured and predicted phases of these elements, in the same method. Most of those were relaxed by a learned potential and then loosely by DFT, which in a few left the potential's cell as it was.", "In our tests the cohesive energies of 22 transition metals missed by 0.4 eV per atom on average, and a compound carries its elements' errors in proportion.", "The states at the Fermi level are averaged over about 0.1 eV.", "A label such as Hf1 counts that element's sites, in the structure's order.", "The formation energy is relative to hcp Hf, antiferromagnetic δ-Mn (lower in r²SCAN than its usual form) and diamond Si.", "Our list of phases has no other structure of this formula, so none was compared.", "r²SCAN can give a metal moments that are too large, or that the real one lacks, and can choose the wrong order."], "structure": {"cell": {"a": 3.795, "b": 10.447, "c": 12.895}, "sites": [["Hf", "4c", 0, 0.1388, 0.25], ["Hf", "8f", 0, 0.4308, 0.1163], ["Mn", "8f", 0, 0.2776, 0.5814], ["Si", "4c", 0, 0.8385, 0.25], ["Si", "8f", 0, 0.1009, 0.041]], "relaxed_in": "r²SCAN", "before_relaxation": {"source": "a guess, made by putting other elements into another crystal's structure, and relaxing or resizing it with learned potentials", "space_group": "Cmcm", "cell": {"a": 3.841, "b": 10.279, "c": 12.839}, "sites": [["Hf", "4c", 0, 0.1408, 0.25], ["Hf", "8f", 0, 0.4312, 0.1174], ["Mn", "8f", 0, 0.2787, 0.5805], ["Si", "4c", 0, 0.8401, 0.25], ["Si", "8f", 0, 0.1029, 0.0415]]}}, "values": {"formation_energy_eV_per_atom": -0.714, "energy_above_hull_meV_per_atom": 43, "cohesive_energy_eV_per_atom": 5.66, "band_gap_eV": 0.0, "states_at_fermi_level_per_eV_per_atom": 0.54, "unenhanced_sommerfeld_coefficient_mJ_per_K2_per_mol_of_atoms": 1.27, "density_g_per_cm3": 9.48, "volume_Å3_per_atom": 15.98, "magnetic_order": "antiferromagnetic", "kind_of_order_is_decided_in_this_method": true, "net_moment_μB_per_formula_unit": 0.0, "formation_energy_with_spin_orbit_eV_per_atom": -0.715, "band_gap_with_spin_orbit_eV": 0.0, "states_at_fermi_level_with_spin_orbit_per_eV_per_atom": 0.54, "dimensions_of_bonding": 3, "is_polar": false, "nearest_neighbours_Å": {"Mn–Si": 2.34, "Hf–Si": 2.72}, "neighbours": {"Hf1": "5 Si (2 at 2.72, 2 at 2.82 and 1 at 3.14 Å), 4 Mn at 3.01 Å and 8 Hf (4 at 3.36, 2 at 3.50 and 2 at 3.80 Å)", "Hf2": "6 Si (2 at 2.74, 2 at 2.78 and 2 at 2.80 Å), 4 Mn (2 at 2.92, 1 at 3.01 and 1 at 3.08 Å) and 5 Hf at 3.33 to 3.50 Å", "Mn": "4 Si (2 at 2.34, 1 at 2.43 and 1 at 2.49 Å), 2 Mn at 2.89 Å and 6 Hf (2 at 2.92, 3 at 3.01 and 1 at 3.08 Å)", "Si1": "2 Mn at 2.49 Å (122° apart) and 7 Hf (4 at 2.74, 2 at 2.82 and 1 at 3.14 Å)", "Si2": "3 Mn (2 at 2.34 and 1 at 2.43 Å), 1 Si at 2.36 Å and 5 Hf (1 at 2.72, 2 at 2.78 and 2 at 2.80 Å)"}, "lowest_mixture_of_other_formulas": [{"formula": "HfMnSi", "space_group": "Pnma", "share_of_atoms": 0.75, "formation_energy_eV_per_atom": -0.723, "structure_is_from": "the Materials Project"}, {"formula": "HfSi", "space_group": "Pnma", "share_of_atoms": 0.25, "formation_energy_eV_per_atom": -0.857, "structure_is_from": "the Materials Project"}], "energy_above_that_mixture_meV_per_atom": 43}, "notes_on_the_results": {"notes": ["The relaxed crystal is itself among the listed phases, one built by analogy with a form of Hf₃Ni₂Si₃."]}, "run_times": {"relaxation_and_ground_state": ["The learned potential PET-OMat, first guess at the structure, which DFT may not use (16 atoms): 12 s on 4 vCPUs (AMD EPYC).", "r²SCAN single point, 2 runs (16 atoms): 16 s (40 k-points, spin-polarised) and 16 s (225 k-points, light settings) on 4 vCPUs (AMD EPYC).", "r²SCAN single point, 18 runs (spin-polarised): from 18 s (16 atoms, 384 k-points) to 1.7 min (32 atoms, 96 k-points, light settings) on 16 vCPUs, summing to 17 min.", "r²SCAN relaxation, 6 runs: from 21 s (16 atoms, 160 k-points, 2 steps) to 2.0 min (32 atoms, 90 k-points, spin-polarised, 6 steps) on 16 vCPUs, summing to 5.7 min.", "r²SCAN single point with band energies (32 atoms, 192 k-points, bands at 102 k-points, spin-polarised): 86 s on 16 vCPUs (AMD EPYC).", "r²SCAN single point with density of states (32 atoms, 48 k-points, 384-point k-mesh for the density of states, spin-polarised): 83 s on 16 vCPUs (Intel Xeon).", "r²SCAN+SOC single point with density of states (32 atoms, 48 k-points, 384-point k-mesh for the density of states): 7.4 min on 16 vCPUs (Intel Xeon).", "Together these used 8.7 vCPU-hours."]}}